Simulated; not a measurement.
{"formula": "HfAg2", "space_group": "I4/mmm", "property": "plasma frequency and Fermi velocity", "method": {"name": "r²SCAN", "program": "The DFT code and BoltzTraP2 26.3.1", "known_error": "In our tests on 28 metals, its plasma frequencies missed the measured ones by 13% in the median and were mostly too high, most of all in the magnets Fe and FeSn, at 1.7 and 2.6 times the measured."}, "notes": ["BoltzTraP2 interpolated the bands from 338 irreducible k-points. The sums over the Fermi surface are at 300 K, without spin–orbit coupling. The plasma frequency is Drude's, unscreened. All electrons are taken to have one mean free path λ, which isn't calculated. Correlations that make electrons heavier are left out.", "These are the figures of the magnetic order that is given, and can change much with that order."], "caution": "The crystal's structure or ground state is in some doubt; see the notes after the results.", "structure": {"cell": {"a": 3.507, "c": 8.98}, "sites": [["Hf", "2a", 0, 0, 0], ["Ag", "4e", 0, 0, 0.3287]], "relaxed_in": "r²SCAN", "starting_structure": "a calculated one from the Alexandria database"}, "values": {"plasma_frequency_eV": 3.62, "rms_fermi_velocity_1e5_m_per_s": 5.64, "resistivity_times_mean_free_path_1e-16_ohm_m2": 21.7, "lowest_plasma_frequency_eV": 3.22, "highest_plasma_frequency_eV": 3.81, "resistivity_times_mean_free_path_along_best_axis_1e-16_ohm_m2": 19.3, "resistivity_times_mean_free_path_along_worst_axis_1e-16_ohm_m2": 28.7, "spin_polarisation_of_current_percent": -1}, "ground_state": {"method": "r²SCAN", "program": "dft", "energy_above_hull_meV_per_atom": 87, "magnetic_order": "ferromagnetic", "kind_of_order_is_decided_in_this_method": false}, "notes_on_the_results": {"notes": ["The plasma frequency is 3.81 eV in the ab plane and 3.22 along c, with a root mean square of 3.62.", "The resistivity times λ is 19.3 × 10⁻¹⁶ Ω m² in the ab plane and 28.7 along c, with a harmonic mean of 21.7.", "The mean plasma frequency is 2.55 eV for the majority spin and 2.57 eV for the minority spin, which add in squares. In these sums the two spins have 0.15 and 0.14 states per eV and atom, with root-mean-square velocities of 5.51 and 5.77 × 10⁵ m/s. With one relaxation time, the current's spin polarisation is 1%, in favour of the minority spin.", "The remaining notes are on the crystal's structure and ground state.", "The magnetic order is undecided, since the lowest states are too close to rank with confidence. DFT often gives a metal weak moments that the real one lacks, so this one's may not be real."]}, "run_times": {"this_property": ["r²SCAN single point with band energies (3 atoms, 4,000 k-points, bands at 153 k-points, spin-polarised): 36 s on 4 vCPUs (Intel Xeon).", "r²SCAN single point with band energies, 2 runs (3 atoms, 4,000 k-points, spin-polarised): 8 s (bands at 338 k-points) and 22 s (bands at 320 k-points) on 16 vCPUs.", "BoltzTraP2, band interpolation and Boltzmann transport, 2 runs (3 atoms, 5 bands): 8 s (153 irreducible k-points) and 9 s (338 irreducible k-points) on 4 vCPUs (AMD EPYC).", "Together these used 12 vCPU-minutes."]}}